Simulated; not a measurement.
{"series": "the step X–F + H₂O → X–OH + HF (X is the site's own atom), at the dangling bonds in a stack of SiO₂ on strained Si₀.₇₅Ge₀.₂₅(001)", "what_changes": "the site", "about": "These values are gathered from the members' own records, and the series may have further members that aren't given here. A pair of members is compared in the methods that have both. The methods disagree on it if two put it in opposite orders, each by more than any stated margin, and it's otherwise too close to tell if one is within that margin. Signs are counted likewise. A percentage is null where the mean size is within the margin. Agreement between methods doesn't show that they're right.", "quantities": [{"quantity": "the barrier from the start, in eV", "methods_and_checks": ["Plane-wave PAW DFT, with waves that fade out about a cutoff of 510 eV and end at 561, the one k-point (¼, ¼, ¼) and 0.01 eV of Gaussian smearing. A learned potential proposed each route, and r²SCAN and HSE06 each relaxed its ends and its elastic band, unless a member's note says otherwise. The other hybrids are single points on HSE06's path, and the other functionals on r²SCAN's. Each member has its own lowest route, so the partner atoms can differ, as well as what the series changes. A route has a start and an end. Each is this route's own local minimum, with the reactants or the products side by side, and their lowest form can lie well under it. A site alone was relaxed once from the clean stack's structure, with no search for lower forms. Against 10 measured activation energies of H₂'s reaction with dangling bonds and of the H's loss, with zero-point terms, HSE06 was 0.35 eV off on average (16% of their size). That missed our marks, but beat predicting no change between like cases. The others' mean misses were: HISS 0.36 eV (17%), r²SCAN 0.39 eV (18%). At the Si and Ge of a channel, its barriers counted from H₂ in the gas were on average 0.33 eV too low (21%), and its energies to free an H atom 0.48 eV too high (18%). Some of the measured barriers count from H₂ dissolved in the oxide, which could move that first error by 0.1 eV (6%) either way. Those are all in Si, SiGe, SiC or SiO₂, and no other material's, passivant's or step's energy was checked. On SiO₂ on strained Si₀.₇₅Ge₀.₂₅(001): The disorder of so small a cell leaves a built-in field of about 0.5 V/nm in the film, in HSE06, which shifts its levels with depth. The alloy's order has two planes of pure Si and two of half Ge in turn, which a trend with depth will follow. The three planes beside interface 2 have no Ge."], "members": [{"member": "a dangling bond on Si, backed by three O, at H113, 3.6 Å into the amorphous SiO₂ from interface 2, strained Si₀.₇₅Ge₀.₂₅(001) under SiO₂", "note": "In r²SCAN another route's end, with the products placed otherwise, lies 0.22 eV under this one's, so the barrier from there is that much higher.", "HSE06": 1.3, "HISS": 1.4, "r²SCAN": 1.28, "r²SCAN+rVV10": 1.26, "RPBE": 1.24}, {"member": "a dangling bond on Si, backed by three Si, at H110, 0.8 Å into the Si₀.₇₅Ge₀.₂₅ from interface 2, strained Si₀.₇₅Ge₀.₂₅(001) under SiO₂", "note": "In HSE06 and r²SCAN an atom over 5 Å away moves by over 0.4 Å between the ends, so the energies may include a change in the stack itself.", "HSE06": 0.69, "HISS": 0.72, "r²SCAN": 0.7, "r²SCAN+rVV10": 0.71, "RPBE": 0.66}, {"member": "a dangling bond on Si, backed by two Si and one Ge (a centre of the Pb family), at H106, 0.9 Å into the Si₀.₇₅Ge₀.₂₅ from interface 1, strained Si₀.₇₅Ge₀.₂₅(001) under SiO₂", "note": "In r²SCAN another route's start, with the reactants placed otherwise, lies 0.26 eV under this one's, so the barrier from there is that much higher.", "HSE06": 0.85, "HISS": 0.94, "r²SCAN": 0.89, "r²SCAN+rVV10": 0.88, "RPBE": 0.76}, {"member": "a dangling bond on Si, backed by two Si and one Ge (a model of the Pb1 centre), at H109, 1.0 Å into the Si₀.₇₅Ge₀.₂₅ from interface 1, strained Si₀.₇₅Ge₀.₂₅(001) under SiO₂", "note": "In HSE06 and r²SCAN the top still has the start's bonds unstretched. They change between other images, where a top of their own wasn't climbed, and could be higher.", "HSE06": 1.37, "HISS": 1.43, "r²SCAN": 1.39, "r²SCAN+rVV10": 1.38, "RPBE": 1.43}], "agreement": {"margin": 0.05, "all methods": {"on_each_member's_sign": {"agree": 4, "disagree": 0}, "on_each_pair's_order": {"agree": 5, "disagree": 0, "too_close_to_tell": 1}}, "HISS against HSE06": {"on_each_member's_sign": {"agree": 4, "disagree": 0}, "on_each_pair's_order": {"agree": 5, "disagree": 0, "too_close_to_tell": 1}, "mean_difference": 0.07, "mean_absolute_difference_as_percent_of_the_mean_size": 6.7, "mean_absolute_difference_in_changes_between_members_as_percent_of_their_mean_size": 9.6}, "r²SCAN against HSE06": {"on_each_member's_sign": {"agree": 4, "disagree": 0}, "on_each_pair's_order": {"agree": 6, "disagree": 0}, "mean_difference": 0.0125, "mean_absolute_difference_as_percent_of_the_mean_size": 2.1, "mean_absolute_difference_in_changes_between_members_as_percent_of_their_mean_size": 7.6}, "r²SCAN+rVV10 against HSE06": {"on_each_member's_sign": {"agree": 4, "disagree": 0}, "on_each_pair's_order": {"agree": 6, "disagree": 0}, "mean_difference": 0.005, "mean_absolute_difference_as_percent_of_the_mean_size": 2.4, "mean_absolute_difference_in_changes_between_members_as_percent_of_their_mean_size": 8.8}, "RPBE against HSE06": {"on_each_member's_sign": {"agree": 4, "disagree": 0}, "on_each_pair's_order": {"agree": 6, "disagree": 0}, "mean_difference": -0.03, "mean_absolute_difference_as_percent_of_the_mean_size": 5.7, "mean_absolute_difference_in_changes_between_members_as_percent_of_their_mean_size": 19.3}}}, {"quantity": "the reverse barrier, in eV", "methods_and_checks": ["Plane-wave PAW DFT, with waves that fade out about a cutoff of 510 eV and end at 561, the one k-point (¼, ¼, ¼) and 0.01 eV of Gaussian smearing. A learned potential proposed each route, and r²SCAN and HSE06 each relaxed its ends and its elastic band, unless a member's note says otherwise. The other hybrids are single points on HSE06's path, and the other functionals on r²SCAN's. Each member has its own lowest route, so the partner atoms can differ, as well as what the series changes. A route has a start and an end. Each is this route's own local minimum, with the reactants or the products side by side, and their lowest form can lie well under it. A site alone was relaxed once from the clean stack's structure, with no search for lower forms. Against 10 measured activation energies of H₂'s reaction with dangling bonds and of the H's loss, with zero-point terms, HSE06 was 0.35 eV off on average (16% of their size). That missed our marks, but beat predicting no change between like cases. The others' mean misses were: HISS 0.36 eV (17%), r²SCAN 0.39 eV (18%). At the Si and Ge of a channel, its barriers counted from H₂ in the gas were on average 0.33 eV too low (21%), and its energies to free an H atom 0.48 eV too high (18%). Some of the measured barriers count from H₂ dissolved in the oxide, which could move that first error by 0.1 eV (6%) either way. Those are all in Si, SiGe, SiC or SiO₂, and no other material's, passivant's or step's energy was checked. On SiO₂ on strained Si₀.₇₅Ge₀.₂₅(001): The disorder of so small a cell leaves a built-in field of about 0.5 V/nm in the film, in HSE06, which shifts its levels with depth. The alloy's order has two planes of pure Si and two of half Ge in turn, which a trend with depth will follow. The three planes beside interface 2 have no Ge."], "members": [{"member": "a dangling bond on Si, backed by three O, at H113, 3.6 Å into the amorphous SiO₂ from interface 2, strained Si₀.₇₅Ge₀.₂₅(001) under SiO₂", "note": "In r²SCAN another route's end, with the products placed otherwise, lies 0.22 eV under this one's, so the barrier from there is that much higher.", "HSE06": 0.63, "HISS": 0.71, "r²SCAN": 0.65, "r²SCAN+rVV10": 0.66, "RPBE": 0.5}, {"member": "a dangling bond on Si, backed by three Si, at H110, 0.8 Å into the Si₀.₇₅Ge₀.₂₅ from interface 2, strained Si₀.₇₅Ge₀.₂₅(001) under SiO₂", "note": "In HSE06 and r²SCAN an atom over 5 Å away moves by over 0.4 Å between the ends, so the energies may include a change in the stack itself.", "HSE06": 0.39, "HISS": 0.41, "r²SCAN": 0.38, "r²SCAN+rVV10": 0.38, "RPBE": 0.31}, {"member": "a dangling bond on Si, backed by two Si and one Ge (a centre of the Pb family), at H106, 0.9 Å into the Si₀.₇₅Ge₀.₂₅ from interface 1, strained Si₀.₇₅Ge₀.₂₅(001) under SiO₂", "note": "In r²SCAN another route's start, with the reactants placed otherwise, lies 0.26 eV under this one's, so the barrier from there is that much higher.", "HSE06": 0.96, "HISS": 1.05, "r²SCAN": 0.94, "r²SCAN+rVV10": 0.92, "RPBE": 0.83}, {"member": "a dangling bond on Si, backed by two Si and one Ge (a model of the Pb1 centre), at H109, 1.0 Å into the Si₀.₇₅Ge₀.₂₅ from interface 1, strained Si₀.₇₅Ge₀.₂₅(001) under SiO₂", "note": "In HSE06 and r²SCAN the top still has the start's bonds unstretched. They change between other images, where a top of their own wasn't climbed, and could be higher.", "HSE06": 1.02, "HISS": 1.02, "r²SCAN": 1.0, "r²SCAN+rVV10": 1.0, "RPBE": 1.11}], "agreement": {"margin": 0.05, "all methods": {"on_each_member's_sign": {"agree": 4, "disagree": 0}, "on_each_pair's_order": {"agree": 5, "disagree": 0, "too_close_to_tell": 1}}, "HISS against HSE06": {"on_each_member's_sign": {"agree": 4, "disagree": 0}, "on_each_pair's_order": {"agree": 5, "disagree": 0, "too_close_to_tell": 1}, "mean_difference": 0.0475, "mean_absolute_difference_as_percent_of_the_mean_size": 6.3, "mean_absolute_difference_in_changes_between_members_as_percent_of_their_mean_size": 14.9}, "r²SCAN against HSE06": {"on_each_member's_sign": {"agree": 4, "disagree": 0}, "on_each_pair's_order": {"agree": 6, "disagree": 0}, "mean_difference": -0.0075, "mean_absolute_difference_as_percent_of_the_mean_size": 2.3, "mean_absolute_difference_in_changes_between_members_as_percent_of_their_mean_size": 5.9}, "r²SCAN+rVV10 against HSE06": {"on_each_member's_sign": {"agree": 4, "disagree": 0}, "on_each_pair's_order": {"agree": 6, "disagree": 0}, "mean_difference": -0.01, "mean_absolute_difference_as_percent_of_the_mean_size": 3.3, "mean_absolute_difference_in_changes_between_members_as_percent_of_their_mean_size": 9.9}, "RPBE against HSE06": {"on_each_member's_sign": {"agree": 4, "disagree": 0}, "on_each_pair's_order": {"agree": 6, "disagree": 0}, "mean_difference": -0.0625, "mean_absolute_difference_as_percent_of_the_mean_size": 14.3, "mean_absolute_difference_in_changes_between_members_as_percent_of_their_mean_size": 32.0}}}, {"quantity": "the reaction energy, in eV", "methods_and_checks": ["Plane-wave PAW DFT, with waves that fade out about a cutoff of 510 eV and end at 561, the one k-point (¼, ¼, ¼) and 0.01 eV of Gaussian smearing. A learned potential proposed each route, and r²SCAN and HSE06 each relaxed its ends and its elastic band, unless a member's note says otherwise. The other hybrids are single points on HSE06's path, and the other functionals on r²SCAN's. Each member has its own lowest route, so the partner atoms can differ, as well as what the series changes. A route has a start and an end. Each is this route's own local minimum, with the reactants or the products side by side, and their lowest form can lie well under it. A site alone was relaxed once from the clean stack's structure, with no search for lower forms. Against 10 measured activation energies of H₂'s reaction with dangling bonds and of the H's loss, with zero-point terms, HSE06 was 0.35 eV off on average (16% of their size). That missed our marks, but beat predicting no change between like cases. The others' mean misses were: HISS 0.36 eV (17%), r²SCAN 0.39 eV (18%). At the Si and Ge of a channel, its barriers counted from H₂ in the gas were on average 0.33 eV too low (21%), and its energies to free an H atom 0.48 eV too high (18%). Some of the measured barriers count from H₂ dissolved in the oxide, which could move that first error by 0.1 eV (6%) either way. Those are all in Si, SiGe, SiC or SiO₂, and no other material's, passivant's or step's energy was checked. On SiO₂ on strained Si₀.₇₅Ge₀.₂₅(001): The disorder of so small a cell leaves a built-in field of about 0.5 V/nm in the film, in HSE06, which shifts its levels with depth. The alloy's order has two planes of pure Si and two of half Ge in turn, which a trend with depth will follow. The three planes beside interface 2 have no Ge."], "members": [{"member": "a dangling bond on Si, backed by three O, at H113, 3.6 Å into the amorphous SiO₂ from interface 2, strained Si₀.₇₅Ge₀.₂₅(001) under SiO₂", "note": "In r²SCAN another route's end, with the products placed otherwise, lies 0.22 eV under this one's, so the barrier from there is that much higher.", "HSE06": 0.67, "HISS": 0.69, "r²SCAN": 0.63, "r²SCAN+rVV10": 0.6, "RPBE": 0.75}, {"member": "a dangling bond on Si, backed by three Si, at H110, 0.8 Å into the Si₀.₇₅Ge₀.₂₅ from interface 2, strained Si₀.₇₅Ge₀.₂₅(001) under SiO₂", "note": "In HSE06 and r²SCAN an atom over 5 Å away moves by over 0.4 Å between the ends, so the energies may include a change in the stack itself.", "HSE06": 0.3, "HISS": 0.31, "r²SCAN": 0.32, "r²SCAN+rVV10": 0.33, "RPBE": 0.35}, {"member": "a dangling bond on Si, backed by two Si and one Ge (a centre of the Pb family), at H106, 0.9 Å into the Si₀.₇₅Ge₀.₂₅ from interface 1, strained Si₀.₇₅Ge₀.₂₅(001) under SiO₂", "note": "In r²SCAN another route's start, with the reactants placed otherwise, lies 0.26 eV under this one's, so the barrier from there is that much higher.", "HSE06": -0.11, "HISS": -0.11, "r²SCAN": -0.05, "r²SCAN+rVV10": -0.04, "RPBE": -0.07}, {"member": "a dangling bond on Si, backed by two Si and one Ge (a model of the Pb1 centre), at H109, 1.0 Å into the Si₀.₇₅Ge₀.₂₅ from interface 1, strained Si₀.₇₅Ge₀.₂₅(001) under SiO₂", "note": "In HSE06 and r²SCAN the top still has the start's bonds unstretched. They change between other images, where a top of their own wasn't climbed, and could be higher.", "HSE06": 0.35, "HISS": 0.41, "r²SCAN": 0.39, "r²SCAN+rVV10": 0.39, "RPBE": 0.33}], "agreement": {"margin": 0.05, "all methods": {"on_each_member's_sign": {"agree": 3, "disagree": 0, "too_close_to_tell": 1}, "on_each_pair's_order": {"agree": 5, "disagree": 0, "too_close_to_tell": 1}}, "HISS against HSE06": {"on_each_member's_sign": {"agree": 4, "disagree": 0}, "on_each_pair's_order": {"agree": 5, "disagree": 0, "too_close_to_tell": 1}, "mean_difference": 0.0225, "mean_absolute_difference_as_percent_of_the_mean_size": 6.3, "mean_absolute_difference_in_changes_between_members_as_percent_of_their_mean_size": 7.9}, "r²SCAN against HSE06": {"on_each_member's_sign": {"agree": 3, "disagree": 0, "too_close_to_tell": 1}, "on_each_pair's_order": {"agree": 5, "disagree": 0, "too_close_to_tell": 1}, "mean_difference": 0.02, "mean_absolute_difference_as_percent_of_the_mean_size": 11.2, "mean_absolute_difference_in_changes_between_members_as_percent_of_their_mean_size": 13.4}, "r²SCAN+rVV10 against HSE06": {"on_each_member's_sign": {"agree": 3, "disagree": 0, "too_close_to_tell": 1}, "on_each_pair's_order": {"agree": 5, "disagree": 0, "too_close_to_tell": 1}, "mean_difference": 0.0175, "mean_absolute_difference_as_percent_of_the_mean_size": 14.7, "mean_absolute_difference_in_changes_between_members_as_percent_of_their_mean_size": 18.0}, "RPBE against HSE06": {"on_each_member's_sign": {"agree": 4, "disagree": 0}, "on_each_pair's_order": {"agree": 5, "disagree": 0, "too_close_to_tell": 1}, "mean_difference": 0.0375, "mean_absolute_difference_as_percent_of_the_mean_size": 13.3, "mean_absolute_difference_in_changes_between_members_as_percent_of_their_mean_size": 13.0}}}, {"quantity": "the top's height over the separated reactants, with the site neutral, any molecule in the gas and any carrier at the band edge of Si₀.₇₅Ge₀.₂₅, in eV", "methods_and_checks": ["Plane-wave PAW DFT, with waves that fade out about a cutoff of 510 eV and end at 561, the one k-point (¼, ¼, ¼) and 0.01 eV of Gaussian smearing. A learned potential proposed each route, and r²SCAN and HSE06 each relaxed its ends and its elastic band, unless a member's note says otherwise. The other hybrids are single points on HSE06's path, and the other functionals on r²SCAN's. Each member has its own lowest route, so the partner atoms can differ, as well as what the series changes. A route has a start and an end. Each is this route's own local minimum, with the reactants or the products side by side, and their lowest form can lie well under it. A site alone was relaxed once from the clean stack's structure, with no search for lower forms. Against 10 measured activation energies of H₂'s reaction with dangling bonds and of the H's loss, with zero-point terms, HSE06 was 0.35 eV off on average (16% of their size). That missed our marks, but beat predicting no change between like cases. The others' mean misses were: HISS 0.36 eV (17%), r²SCAN 0.39 eV (18%). At the Si and Ge of a channel, its barriers counted from H₂ in the gas were on average 0.33 eV too low (21%), and its energies to free an H atom 0.48 eV too high (18%). Some of the measured barriers count from H₂ dissolved in the oxide, which could move that first error by 0.1 eV (6%) either way. Those are all in Si, SiGe, SiC or SiO₂, and no other material's, passivant's or step's energy was checked. On SiO₂ on strained Si₀.₇₅Ge₀.₂₅(001): The disorder of so small a cell leaves a built-in field of about 0.5 V/nm in the film, in HSE06, which shifts its levels with depth. The alloy's order has two planes of pure Si and two of half Ge in turn, which a trend with depth will follow. The three planes beside interface 2 have no Ge."], "members": [{"member": "a dangling bond on Si, backed by three O, at H113, 3.6 Å into the amorphous SiO₂ from interface 2, strained Si₀.₇₅Ge₀.₂₅(001) under SiO₂", "note": "In r²SCAN another route's end, with the products placed otherwise, lies 0.22 eV under this one's, so the barrier from there is that much higher.", "HSE06": 1.26, "HISS": 1.29, "r²SCAN": 1.03, "r²SCAN+rVV10": 0.82, "RPBE": 1.59}, {"member": "a dangling bond on Si, backed by three Si, at H110, 0.8 Å into the Si₀.₇₅Ge₀.₂₅ from interface 2, strained Si₀.₇₅Ge₀.₂₅(001) under SiO₂", "note": "In HSE06 and r²SCAN an atom over 5 Å away moves by over 0.4 Å between the ends, so the energies may include a change in the stack itself.", "HSE06": 1.37, "HISS": 1.38, "r²SCAN": 1.13, "r²SCAN+rVV10": 0.91, "RPBE": 1.78}, {"member": "a dangling bond on Si, backed by two Si and one Ge (a centre of the Pb family), at H106, 0.9 Å into the Si₀.₇₅Ge₀.₂₅ from interface 1, strained Si₀.₇₅Ge₀.₂₅(001) under SiO₂", "note": "In r²SCAN another route's start, with the reactants placed otherwise, lies 0.26 eV under this one's, so the barrier from there is that much higher.", "HSE06": 1.08, "HISS": 1.11, "r²SCAN": 0.86, "r²SCAN+rVV10": 0.64, "RPBE": 1.44}, {"member": "a dangling bond on Si, backed by two Si and one Ge (a model of the Pb1 centre), at H109, 1.0 Å into the Si₀.₇₅Ge₀.₂₅ from interface 1, strained Si₀.₇₅Ge₀.₂₅(001) under SiO₂", "note": "In HSE06 and r²SCAN the top still has the start's bonds unstretched. They change between other images, where a top of their own wasn't climbed, and could be higher.", "HSE06": 1.42, "HISS": 1.39, "r²SCAN": 1.19, "r²SCAN+rVV10": 0.97, "RPBE": 1.96}], "agreement": {"margin": 0.05, "all methods": {"on_each_member's_sign": {"agree": 4, "disagree": 0}, "on_each_pair's_order": {"agree": 5, "disagree": 0, "too_close_to_tell": 1}}, "HISS against HSE06": {"on_each_member's_sign": {"agree": 4, "disagree": 0}, "on_each_pair's_order": {"agree": 5, "disagree": 0, "too_close_to_tell": 1}, "mean_difference": 0.01, "mean_absolute_difference_as_percent_of_the_mean_size": 1.9, "mean_absolute_difference_in_changes_between_members_as_percent_of_their_mean_size": 17.7}, "r²SCAN against HSE06": {"on_each_member's_sign": {"agree": 4, "disagree": 0}, "on_each_pair's_order": {"agree": 5, "disagree": 0, "too_close_to_tell": 1}, "mean_difference": -0.23, "mean_absolute_difference_as_percent_of_the_mean_size": 17.9, "mean_absolute_difference_in_changes_between_members_as_percent_of_their_mean_size": 5.3}, "r²SCAN+rVV10 against HSE06": {"on_each_member's_sign": {"agree": 4, "disagree": 0}, "on_each_pair's_order": {"agree": 5, "disagree": 0, "too_close_to_tell": 1}, "mean_difference": -0.448, "mean_absolute_difference_as_percent_of_the_mean_size": 34.9, "mean_absolute_difference_in_changes_between_members_as_percent_of_their_mean_size": 6.2}, "RPBE against HSE06": {"on_each_member's_sign": {"agree": 4, "disagree": 0}, "on_each_pair's_order": {"agree": 5, "disagree": 0, "too_close_to_tell": 1}, "mean_difference": 0.41, "mean_absolute_difference_as_percent_of_the_mean_size": 32.0, "mean_absolute_difference_in_changes_between_members_as_percent_of_their_mean_size": 60.2}}}]}